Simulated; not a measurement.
{"series": "Sc through openings in monolayer InSe", "what_changes": "the opening", "about": "These values are gathered from the members' own records, and the series may have further members that aren't given here. A pair of members is compared in the methods that have both. The methods disagree on it if two put it in opposite orders, each by more than any stated margin, and it's otherwise too close to tell if one is within that margin. Signs are counted likewise. A percentage is null where the mean size is within the margin. Agreement between methods doesn't show that they're right.", "quantities": [{"quantity": "the barrier for one neutral atom to pass through, from where it lands on the upper face (0 where it falls into the opening; a low one can hide a deep trap, as it leaves out the energy to get away), in eV", "methods_and_checks": ["Plane-wave PAW DFT in our DFT code, on a neutral, free-standing sheet. r²SCAN+rVV10 (in TaS₂ and NbS₂, rev-vdW-DF2) relaxed the minima and paths, which the learned potential PET-MAD-S 1.6 proposed, and the other functionals are single points at its structures. The barriers are unchecked, as we found no measured one for a metal's passage through a known opening. Against related measurements, mostly on supported sheets or bulk crystals, r²SCAN+rVV10 missed two of our marks. Taking a top under the free atom's energy plus 0.3 eV as passable, it gave 4 of 5 reported outcomes (3 of them inferred with DFT's help), but not the only one that was blocked, Au at bilayer silica. For K on graphene it gave a binding 46% (0.46 eV) stronger, and a height just over 7% lower, than those on graphite, against marks of 25% and 7%. It met our marks on 6 bond lengths in graphene's holes (1.2% off on average; 4 are EXAFS fits of N-doped carbon powders) and on adatoms' sites and magnetism (5 of 6 right, but not Co's site). The search can miss a lower path or minimum. A second one, with other random starts and twice the effort, moved 5 of 58 random cases' barriers by over 0.1 eV: one down by 0.4 eV (53%), and four up by 8 to 14%. Another learned potential led DFT to a barrier over 0.1 eV lower in 2 of 27 (by 4 to 5%), and to such a deeper minimum in 1 of 28 (by 7% of its binding). Cells about twice as large moved 10 barriers by 0.05 eV on average (1.5% of their mean, but 45% of the smallest), and their binding energies by up to 7%, though the cases that depend most on the k-mesh weren't among them. In 4 cases VASP, on the same structures, differed by up to 0.02 eV in the barrier (at most 8%) and up to 0.13 eV in the binding energy (29% of that one)."], "members": [{"member": "no defect", "r²SCAN+rVV10": 1.0, "HSE06+rVV10": 0.89, "rev-vdW-DF2": 0.85, "RPBE": 1.07}, {"member": "one Se vacancy in the upper face", "r²SCAN+rVV10": 0.82, "HSE06+rVV10": 0.79, "rev-vdW-DF2": 0.78, "RPBE": 0.81}], "agreement": {"margin": 0.1, "all methods": {"on_each_member's_sign": {"agree": 2, "disagree": 0}, "on_each_pair's_order": {"agree": 0, "disagree": 0, "too_close_to_tell": 1}}, "HSE06+rVV10 against r²SCAN+rVV10": {"on_each_member's_sign": {"agree": 2, "disagree": 0}, "on_each_pair's_order": {"agree": 0, "disagree": 0, "too_close_to_tell": 1}, "mean_difference": -0.07, "mean_absolute_difference_as_percent_of_the_mean_size": 7.7, "mean_absolute_difference_in_changes_between_members_as_percent_of_their_mean_size": 44.4}, "rev-vdW-DF2 against r²SCAN+rVV10": {"on_each_member's_sign": {"agree": 2, "disagree": 0}, "on_each_pair's_order": {"agree": 0, "disagree": 0, "too_close_to_tell": 1}, "mean_difference": -0.095, "mean_absolute_difference_as_percent_of_the_mean_size": 10.4, "mean_absolute_difference_in_changes_between_members_as_percent_of_their_mean_size": 61.1}, "RPBE against r²SCAN+rVV10": {"on_each_member's_sign": {"agree": 2, "disagree": 0}, "on_each_pair's_order": {"agree": 1, "disagree": 0}, "mean_difference": 0.03, "mean_absolute_difference_as_percent_of_the_mean_size": 4.4, "mean_absolute_difference_in_changes_between_members_as_percent_of_their_mean_size": 44.4}}}, {"quantity": "the atom's binding energy in the deepest minimum that was found at the opening with the sheet's atoms in their places, from the free atom (positive where it binds), in eV", "methods_and_checks": ["Plane-wave PAW DFT in our DFT code, on a neutral, free-standing sheet. r²SCAN+rVV10 (in TaS₂ and NbS₂, rev-vdW-DF2) relaxed the minima and paths, which the learned potential PET-MAD-S 1.6 proposed, and the other functionals are single points at its structures. The barriers are unchecked, as we found no measured one for a metal's passage through a known opening. Against related measurements, mostly on supported sheets or bulk crystals, r²SCAN+rVV10 missed two of our marks. Taking a top under the free atom's energy plus 0.3 eV as passable, it gave 4 of 5 reported outcomes (3 of them inferred with DFT's help), but not the only one that was blocked, Au at bilayer silica. For K on graphene it gave a binding 46% (0.46 eV) stronger, and a height just over 7% lower, than those on graphite, against marks of 25% and 7%. It met our marks on 6 bond lengths in graphene's holes (1.2% off on average; 4 are EXAFS fits of N-doped carbon powders) and on adatoms' sites and magnetism (5 of 6 right, but not Co's site). The search can miss a lower path or minimum. A second one, with other random starts and twice the effort, moved 5 of 58 random cases' barriers by over 0.1 eV: one down by 0.4 eV (53%), and four up by 8 to 14%. Another learned potential led DFT to a barrier over 0.1 eV lower in 2 of 27 (by 4 to 5%), and to such a deeper minimum in 1 of 28 (by 7% of its binding). Cells about twice as large moved 10 barriers by 0.05 eV on average (1.5% of their mean, but 45% of the smallest), and their binding energies by up to 7%, though the cases that depend most on the k-mesh weren't among them. In 4 cases VASP, on the same structures, differed by up to 0.02 eV in the barrier (at most 8%) and up to 0.13 eV in the binding energy (29% of that one)."], "members": [{"member": "no defect", "note": "In r²SCAN+rVV10 a minimum with an atom of the sheet out of its place lies 0.44 eV deeper.", "r²SCAN+rVV10": 3.18, "HSE06+rVV10": 2.85, "rev-vdW-DF2": 3.24, "RPBE": 2.74}, {"member": "one Se vacancy in the upper face", "note": "In r²SCAN+rVV10 a minimum with an atom of the sheet out of its place lies 1.33 eV deeper.", "r²SCAN+rVV10": 3.73, "HSE06+rVV10": 3.42, "rev-vdW-DF2": 3.56, "RPBE": 3.0}], "agreement": {"margin": 0.1, "all methods": {"on_each_member's_sign": {"agree": 2, "disagree": 0}, "on_each_pair's_order": {"agree": 1, "disagree": 0}}, "HSE06+rVV10 against r²SCAN+rVV10": {"on_each_member's_sign": {"agree": 2, "disagree": 0}, "on_each_pair's_order": {"agree": 1, "disagree": 0}, "mean_difference": -0.32, "mean_absolute_difference_as_percent_of_the_mean_size": 9.3, "mean_absolute_difference_in_changes_between_members_as_percent_of_their_mean_size": 3.6}, "rev-vdW-DF2 against r²SCAN+rVV10": {"on_each_member's_sign": {"agree": 2, "disagree": 0}, "on_each_pair's_order": {"agree": 1, "disagree": 0}, "mean_difference": -0.055, "mean_absolute_difference_as_percent_of_the_mean_size": 3.3, "mean_absolute_difference_in_changes_between_members_as_percent_of_their_mean_size": 41.8}, "RPBE against r²SCAN+rVV10": {"on_each_member's_sign": {"agree": 2, "disagree": 0}, "on_each_pair's_order": {"agree": 1, "disagree": 0}, "mean_difference": -0.585, "mean_absolute_difference_as_percent_of_the_mean_size": 16.9, "mean_absolute_difference_in_changes_between_members_as_percent_of_their_mean_size": 52.7}}}]}